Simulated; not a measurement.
{"formula": "NiNb2O6", "space_group": "P321", "property": "magnetic ground state among collinear orders", "method": {"name": "r²SCAN+U (U = 2.4 eV on Ni)", "program": "dft", "known_error": "On oxides and halides with a U in our tests, it told rightly whether a magnet has a net moment or is an antiferromagnet in 158 of 184, missed measured ordered moments by 0.3 μB on average, and gave an order to 10 of 11 that really have none. Its competing phases and elements may have used one too. Put on one zero, their energies agreed within 0.13 meV per atom in nine of ten, but about one magnetic run in fifty ended in another state."}, "notes": ["The moments are spins alone, and a site's is that within a sphere whose radius is about 0.4 of its atom's shortest bond.", "A label such as Ni1 counts that element's sites, in the structure's order.", "In our tests on oxides of divalent Mn or Ni, the gap in r²SCAN with a U was mostly too narrow, by up to 1.8 eV."], "caution": "Some of these results are doubtful; see the notes after them.", "structure": {"cell": {"a": 8.652, "c": 4.584}, "sites": [["Ni", "1a", 0, 0, 0], ["Ni", "2d", "1/3", "2/3", 0.4912], ["Nb", "3e", 0.6305, 0, 0], ["Nb", "3f", 0.2961, 0, 0.5], ["O", "6g", 0.1043, 0.5441, 0.7381], ["O", "6g", 0.1089, 0.881, 0.7632], ["O", "6g", 0.2115, 0.7794, 0.2563]], "relaxed_in": "r²SCAN+U (U = 2.4 eV on Ni)", "starting_structure": "a calculated one from the Alexandria database"}, "values": {"magnetic_order": "antiferromagnetic", "kind_of_order_is_decided_in_this_method": true, "net_moment_μB_per_formula_unit": 0.0, "site_moments_μB": {"Ni1": [1.67, -1.67], "Ni2": [1.69, -1.69], "O3": [0.03, -0.03]}, "list_of_orders": [{"order": "the ground state's order (spins opposed in all of the Ni1–Ni1 pairs at 4.58 Å, none of the Ni2–Ni2 pairs at 5.00 Å and half of the Ni1–Ni2 pairs at 5.48 Å)", "energy_meV_per_magnetic_atom": -2.1}, {"order": "spins opposed in all of the Ni1–Ni1 pairs at 4.58 Å, 1/3 of the Ni2–Ni2 pairs at 5.00 Å and 2/3 of the Ni1–Ni2 pairs at 5.48 Å", "energy_meV_per_magnetic_atom": -2.1}, {"order": "spins opposed in all of the Ni1–Ni1 pairs at 4.58 Å, all of the Ni2–Ni2 pairs at 5.00 Å and all of the Ni1–Ni2 pairs at 5.48 Å", "energy_meV_per_magnetic_atom": -2.1}, {"order": "parallel spins", "energy_meV_per_magnetic_atom": 0}]}, "ground_state": {"method": "r²SCAN+U", "program": "dft", "energy_above_hull_meV_per_atom": 17}, "notes_on_the_results": {"notes": ["By their coarse meshes of k-points, the list's energies can be several meV off.", "The crystal lies 17 meV per atom above another structure of this formula, a measured one (COD 2002316) in space group Pbcn.", "Spins are opposed in all of the Ni1–Ni1 pairs at 4.58 Å and in all of the Ni2–Ni2 pairs at 4.58 Å. The spins form (001) layers 2.3 Å apart, two up and two down.", "This is the lowest state found from 11 collinear starts. The list's distances and energies, per Ni, are from rougher runs with fewer k-points, on the structure relaxed from parallel spins. With the full k-points, and relaxed only where that promised a gain, this state lies 2.2 meV per Ni below parallel spins. Relaxing this order promised next to no gain, so its structure is the one to which the parallel start relaxed. The list leaves out further states, from −2.0 up."]}}